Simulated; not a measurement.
{"formula": "WMo3Te4Se4", "space_group": "P3m1", "property": "Bader charges", "method": {"name": "r²SCAN+rVV10, with Bader's analysis of the density", "program": "our DFT code", "known_error": "In our tests on over 100 crystals, our DFT code's and VASP's mean charges of an element differed by 0.01 e in the median, and by about 0.3 e at most, in perchlorates, where our DFT code's match a calculation with all the electrons."}, "notes": ["Sites are numbered by element in the order of the structure's list, and are given only where an element's atoms differ by 0.05 e or more.", "A Bader charge is not an oxidation state: in a salt it's usually smaller, and in an alloy it also counts how the atoms share the space.", "Our own script averages the atoms' charges, and gives any maximum of the density on a bond between two like atoms of a non-metal or metalloid to those atoms.", "The values leave out spin–orbit coupling.", "The remaining notes are on the crystal's structure and ground state.", "Without spin–orbit coupling, a narrow gap in r²SCAN+rVV10 of a compound of Sb, Te, Hg or Tl can be too wide as well as too narrow."], "structure": {"cell": {"a": 3.415, "c": 27.369}, "sites": [["W", "1a", 0, 0, 0], ["Mo", "1a", 0, 0, 0.4856], ["Mo", "1b", "1/3", "2/3", 0.2362], ["Mo", "1b", "1/3", "2/3", 0.7497], ["Te", "1a", 0, 0, 0.6823], ["Te", "1a", 0, 0, 0.817], ["Te", "1b", "1/3", "2/3", 0.4182], ["Te", "1b", "1/3", "2/3", 0.5529], ["Se", "1a", 0, 0, 0.1769], ["Se", "1a", 0, 0, 0.2955], ["Se", "1b", "1/3", "2/3", 0.0594], ["Se", "1b", "1/3", "2/3", 0.9406]], "relaxed_in": "r²SCAN+rVV10", "starting_structure": "a calculated one from the Alexandria database"}, "values": {"mean_charges_e": {"W": 1.21, "Mo": 0.79, "Te": -0.31, "Se": -0.58}, "charges_of_unlike_sites_e": {"Mo1": 0.63, "Mo2": 1.1, "Mo3": 0.63, "Se1": -0.55, "Se2": -0.56, "Se3": -0.6, "Se4": -0.61}, "mean_basin_volumes_Å3": {"W": 14.9, "Mo": 15.2, "Te": 28.8, "Se": 25.2}}, "ground_state": {"method": "r²SCAN+rVV10", "program": "our DFT code", "energy_above_hull_meV_per_atom": 33, "magnetic_order": "none"}, "run_times": {"this_property": ["Our DFT code, r²SCAN+rVV10 single point with Bader charges (12 atoms, 144 k-points): 50 s on 4 vCPUs (AMD EPYC)."]}}